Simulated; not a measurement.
{"formula": "Ba2ScTaSe6", "space_group": "Fm-3m", "property": "effective masses", "method": {"name": "r²SCAN+rVV10 without spin–orbit coupling or phonons, as the bare bands' conductivity masses, averaged over each edge's carriers at 300 K", "program": "The DFT code and BoltzTraP2 26.3.1"}, "notes": ["The distance to the next band is the least at one k-point, among the states within 0.1 eV of the edge.", "Spin–orbit coupling on its heavy atoms can change the masses markedly.", "Spin–orbit coupling splits a degenerate valence top, and in our tests on nine cubic crystals made the holes' density-of-states mass 1.8 times lighter.", "The remaining notes are on the crystal's structure and ground state.", "With spin–orbit coupling a gap in r²SCAN+rVV10 is usually too narrow, so it needn't be nearer the real one than the gap without."], "caution": "Some of these results are doubtful; see the notes after them.", "values": {"electron_mass_mₑ": 0.24, "electron_density_of_states_mass_mₑ": 1.6, "effective_density_of_conduction_states_at_300_K_per_cm3": 5.1e+19, "conduction_bottom_at": "Γ", "distance_to_the_next_conduction_band_eV": 0.0, "hole_mass_mₑ": 0.75, "hole_density_of_states_mass_mₑ": 2.0, "effective_density_of_valence_states_at_300_K_per_cm3": 7.4e+19, "valence_top_at": "Γ", "distance_to_the_next_valence_band_eV": 0.0}, "structure": {"cell": {"a": 10.294}, "sites": [["Ba", "8c", 0.25, 0.25, 0.25], ["Sc", "4a", 0, 0, 0], ["Ta", "4b", 0.5, 0.5, 0.5], ["Se", "24e", 0.2539, 0, 0]], "relaxed_in": "r²SCAN+rVV10", "starting_structure": "a calculated one from the Open Quantum Materials Database"}, "ground_state": {"method": "r²SCAN+rVV10", "program": "dft", "energy_above_hull_meV_per_atom": 86, "magnetic_order": "none"}, "notes_on_the_results": {"notes": ["Three bands meet at the conduction bottom, to within 5 meV.", "Three bands meet at the valence top, to within 5 meV.", "The gap of these bands, 0.14 eV, is well under HSE06's with spin–orbit coupling, 0.32, so a light band's mass is probably too light.", "The remaining notes are on the crystal's structure and ground state.", "In r²SCAN+rVV10, a gap as narrow as this crystal's is often half the real one, or less."], "on_the_method": {"known_error": "These bands' gap is far from HSE06's, which our tests don't cover, and a light band's mass can then be off by a factor of two or more."}}, "run_times": {"this_property": ["r²SCAN+rVV10 single point with band energies, 2 runs (10 atoms, 5×5×5 k-mesh): 9 s (bands at 1 k-point) and 16 s (bands at 16 k-points) on 4 vCPUs (AMD EPYC).", "r²SCAN+rVV10 single point with band energies, 5 runs (10 atoms, 5×5×5 k-mesh): from 11 s (bands at 67 k-points) to 23 s (bands at 320 k-points) on 16 vCPUs (AMD EPYC), summing to 86 s.", "BoltzTraP2, band interpolation and Boltzmann transport (10 atoms, 9 bands, 431 irreducible k-points): 10 s on 4 vCPUs (AMD EPYC).", "Together these used 25 vCPU-minutes."]}}